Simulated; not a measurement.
{"reaction": "SiH2(NMe2)2 → SiH2(NMe2) + NMe2", "what": "Loss of NMe2 from bis(dimethylamino)silane as a radical, in the gas", "ligands": {"NMe2": "dimethylamido"}, "about": "Each species is calculated as one uncharged molecule in vacuum, in its lowest form found, whatever its form in a real solid, liquid or vapour. Molecules are chosen to fill series, and some have never been made.", "series": ["Loss of NMe2 from MH2(NMe2)2 as a radical, in the gas", "Loss of X from SiH2X2 as a radical, in the gas", "Loss of NMe2 from Si(NMe2)2Z2 as a radical, in the gas", "Loss of NMe2 from Si(NMe2)ₙH₄₋ₙ as a radical, in the gas"], "method": {"program": "The DFT code, in Gaussian basis sets, with all electrons and scalar relativity (X2C).", "structures": "Shapes, conformers and spins were searched with the learned potential OrbMol-v2. The lowest few of each spin were then relaxed in PBE0-D3(BJ), which also gave the harmonic vibrations. That used x2c-TZVPPall on C and H, and the energies' basis on other atoms.", "energies": "Single points on those structures, each with a search for lower electronic states, in x2c-TZVPPall (quadruple zeta from K on) with added diffuse functions, and with no counterpoise correction. Open shells are unrestricted, and so is a singlet where that lowers it. Each species has the spin that is lowest in ωB97M-V, which is the main method. ωB97M(2) is a double hybrid.", "CCSD(T)": "On restricted Hartree–Fock orbitals, in x2c-TZVPPall, plus MP2's change on going to x2c-QZVPPall with added diffuse functions. Hf to Hg instead have cc-pwCVTZ-PP and cc-pwCVQZ-PP, with core potentials. The valence is correlated, with any shells just under it, and the rest is frozen. It isn't extrapolated to a complete basis.", "thermal_terms": "An ideal gas at 1 bar, of rigid rotors with PBE0-D3(BJ)'s unscaled harmonic vibrations. The entropy of modes under about 100 cm⁻¹ is damped by Grimme's formula. Only one conformer counts, so entropies and free energies of floppy molecules are rough. All the methods share these terms, and the spin–orbit shift.", "charges_and_bond_orders": "Intrinsic charges and spin populations come from the DFT code's own form of intrinsic atomic orbitals, and bond orders are Wiberg–Mayer indices in similar orbitals.", "spin_orbit_coupling": "Only degenerate radicals' first-order lowering is counted, from their PBE0 orbitals, or for a free atom from the DFT code's built-in PBE atom."}, "check_against_measurements": "This reaction counts as unchecked, as the check had too few cases like it. On 36 measured main-group bond enthalpies (nearly all to H, halogens or alkyls, and none of them to Ga or In), ωB97M-V is off by a mean of 10 kJ/mol (3.1%), and passes the marks that were set beforehand.", "check_of_the_search": "Of 139 random reactions that were searched again, with 2.5 times the effort and other random starts, 0 of 263 species and 2 of 32 saddles came out over 4 kJ/mol lower. The largest fall in a barrier was 41 kJ/mol (13%). The reaction enthalpies moved by a mean of 0.1 kJ/mol (0.04%). That leaves out 1 whose repeat hadn't ended.", "products_less_reactants": {"enthalpy_at_298_K_kJ_per_mol": {"ωB97M-V": 391.1, "PBE0-D3(BJ)": 366.0, "r²SCAN-D4": 350.3, "ωB97M(2)": 394.8, "CCSD(T)": 390.8}, "agreement": "The 5 values agree on its sign. They span 44 kJ/mol, or 11% of ωB97M-V's.", "its_parts_kJ_per_mol": {"ωB97M-V electronic energy": 407.7, "spin–orbit shift": 0.0, "PBE0-D3(BJ) zero-point energy": -19.9, "heating to 298 K": 3.3}, "PBE0-D3(BJ)_entropy_at_298_K_J_per_mol_K": 195, "ωB97M-V_Gibbs_energy_at_1_bar_kJ_per_mol": {"298 K": 333, "500 K": 292, "700 K": 251}, "D3(BJ)_dispersion's_part_of_PBE0's_value_kJ_per_mol": 13.0}, "the_broken_bond_in_PBE0-D3(BJ)": {"ligand": "NMe2", "distances_Å": {"Si–N": 1.713}, "bond_order": 0.87, "relaxed_force_constant_N_per_m": 427, "ligand's_intrinsic_charge_e": -0.35, "ligand's_Bader_charge_e": -0.78, "electronic_energy_to_part_the_unrelaxed_fragments_kJ_per_mol": 394, "their_relaxation_afterwards_kJ_per_mol": {"the rest": -11, "the ligand": -2}}, "ceilings_on_the_rate": {"method": "A rough ceiling, as no path was searched: the equilibrium constant, times the rate at which the two products would rejoin if every collision of hard spheres 5 Å across did so, and at most kT/h. A barrier to rejoining, a change of spin or the need to line up makes the real rate lower, perhaps by powers of ten. It's the forward rate alone, in the high-pressure limit, so a small molecule at a reactor's pressure can be far slower, and a surface far faster. The rates aren't checked against measurements, and an error of 10 kJ/mol changes one 8-fold at 300 °C. The methods share their entropies, whose error can be tenfold too, and isn't in the spread.", "200 °C": {"log10_of_the_rate_per_s": {"ωB97M-V": -23.0, "PBE0-D3(BJ)": -20.2, "r²SCAN-D4": -18.5, "ωB97M(2)": -23.4, "CCSD(T)": -22.9}, "spread_across_methods_in_powers_of_ten": 4.9, "in_ωB97M-V": {"set_by": "the products' parting", "ΔH_kJ_per_mol": 391, "log10_of_the_prefactor_of_exp(−ΔH/RT)_per_s": 20.2}}, "300 °C": {"log10_of_the_rate_per_s": {"ωB97M-V": -15.4, "PBE0-D3(BJ)": -13.1, "r²SCAN-D4": -11.7, "ωB97M(2)": -15.8, "CCSD(T)": -15.4}, "spread_across_methods_in_powers_of_ten": 4.0, "in_ωB97M-V": {"set_by": "the products' parting", "ΔH_kJ_per_mol": 390, "log10_of_the_prefactor_of_exp(−ΔH/RT)_per_s": 20.1}}, "400 °C": {"log10_of_the_rate_per_s": {"ωB97M-V": -10.1, "PBE0-D3(BJ)": -8.2, "r²SCAN-D4": -7.0, "ωB97M(2)": -10.4, "CCSD(T)": -10.1}, "spread_across_methods_in_powers_of_ten": 3.4, "in_ωB97M-V": {"set_by": "the products' parting", "ΔH_kJ_per_mol": 389, "log10_of_the_prefactor_of_exp(−ΔH/RT)_per_s": 20.1}}}, "species": [{"species": "SiH2(NMe2)2", "name": "bis(dimethylamino)silane", "formula": "C4H14N2Si", "spin": "singlet", "starts_relaxed": {"by the learned potential": 32, "by DFT, until clearly higher": 2}, "in_PBE0-D3(BJ)": {"bonds_to_the_centre": [{"ligand": "H", "count": 2, "distances_Å": {"Si–H": 1.493}, "bond_order": 0.88, "relaxed_force_constant_N_per_m": 268, "ligand's_intrinsic_charge_e": -0.18}, {"ligand": "NMe2", "count": 2, "distances_Å": {"Si–N": 1.713}, "bond_order": 0.87, "relaxed_force_constant_N_per_m": 427, "ligand's_intrinsic_charge_e": -0.35}], "angles_degrees": {"H–Si–H": [109], "H–Si–N": [103, 116], "N–Si–N": [110]}, "centre's_charge_e": {"intrinsic": 1.05, "Bader": 2.95}, "dipole_moment_D": 0.87, "highest_filled_level_eV": -6.24, "orbital_gap_eV": 6.02, "zero_point_energy_kJ_per_mol": 479.2, "entropy_at_298_K_J_per_mol_K": 412, "strongest_harmonic_infrared_bands_[cm⁻¹,km/mol]": [[916, 303], [1028, 189], [2161, 188], [2984, 393], [3022, 185]], "atoms_Å": "Si 0.000 0.000 0.000; H -1.161 -0.906 -0.244; H -0.040 1.107 -1.000; C 2.685 -0.578 0.168; N 1.348 -1.052 -0.088; C 1.298 -2.361 -0.685; H 2.652 0.399 0.652; H 3.223 -1.263 0.835; H 3.275 -0.484 -0.754; H 1.792 -3.102 -0.045; H 0.263 -2.674 -0.826; H 1.795 -2.391 -1.665; C -0.369 2.203 1.655; N 0.015 0.824 1.501; C 0.128 0.107 2.746; H 0.354 2.742 2.279; H -0.408 2.696 0.683; H -1.355 2.310 2.127; H 0.457 -0.917 2.563; H -0.825 0.070 3.291; H 0.866 0.581 3.406"}}, {"species": "SiH2(NMe2)", "name": "(dimethylamido)dihydridosilicon", "formula": "C2H8NSi", "spin": "doublet", "⟨S²⟩_in_ωB97M-V": 0.753, "starts_relaxed": {"by the learned potential": 24, "by DFT, until clearly higher": 1}, "in_PBE0-D3(BJ)": {"bonds_to_the_centre": [{"ligand": "H", "count": 2, "distances_Å": {"Si–H": 1.495}, "bond_order": 0.95, "relaxed_force_constant_N_per_m": 264, "ligand's_intrinsic_charge_e": -0.12}, {"ligand": "NMe2", "count": 1, "distances_Å": {"Si–N": 1.723}, "bond_order": 1.04, "relaxed_force_constant_N_per_m": 410, "ligand's_intrinsic_charge_e": -0.26}], "angles_degrees": {"H–Si–H": [111], "H–Si–N": [107]}, "centre's_charge_e": {"intrinsic": 0.5, "Bader": 2.04}, "centre's_intrinsic_spin_population": 0.74, "dipole_moment_D": 1.63, "highest_filled_level_eV": -5.09, "orbital_gap_eV": 3.31, "zero_point_energy_kJ_per_mol": 256.6, "entropy_at_298_K_J_per_mol_K": 327, "strongest_harmonic_infrared_bands_[cm⁻¹,km/mol]": [[1032, 91], [2132, 100], [2169, 159], [2996, 167], [3042, 76]], "atoms_Å": "Si 0.000 0.000 0.000; H -0.045 0.466 1.420; H -0.765 0.928 -0.887; C 2.017 0.151 -1.888; N 1.647 0.091 -0.497; C 2.724 -0.305 0.376; H 2.362 -0.820 -2.267; H 2.828 0.873 -2.035; H 1.168 0.471 -2.494; H 2.389 -0.316 1.414; H 3.557 0.403 0.297; H 3.111 -1.303 0.130"}}, {"species": "NMe2", "name": "dimethylaminyl radical", "formula": "C2H6N", "smiles": "C[N]C", "spin": "doublet", "⟨S²⟩_in_ωB97M-V": 0.754}], "run_times": ["search over shapes, conformers and spins, with the learned potential OrbMol-v2, 3 runs (9 to 21 atoms): 11 to 83 s each on 4 vCPUs (AMD EPYC).", "PBE0-D3(BJ) relaxations and vibrations, in the DFT code (21 atoms): 66 s on 8 vCPUs (AMD EPYC).", "single points in four functionals, with PBE0's charges and bond orders, in the DFT code (21 atoms): 60 s on 8 vCPUs (AMD EPYC).", "PBE0-D3(BJ) relaxations and vibrations, in the DFT code, 2 runs (9 to 12 atoms): 16 to 87 s each on 4 vCPUs (AMD EPYC).", "single points in four functionals, with PBE0's charges and bond orders, in the DFT code, 2 runs (9 to 12 atoms): 31 to 57 s each on 4 vCPUs (AMD EPYC).", "CCSD(T) in a triple-zeta basis, and MP2 in a quadruple-zeta one, in the DFT code (21 atoms): 184 s on 16 vCPUs (AMD EPYC).", "CCSD(T) in a triple-zeta basis, and MP2 in a quadruple-zeta one, in the DFT code, 2 runs (9 to 12 atoms): 28 to 93 s each on 8 vCPUs (AMD EPYC).", "PBE0-D3(BJ) single points of the two unrelaxed fragments, in the DFT code (12 atoms): 6 s on 4 vCPUs (AMD EPYC)."]}